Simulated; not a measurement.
{"material": "rock-salt CaO with 8 Zn for Ca in 16 formula units, with its cations in a quasi-random order, stress-free", "wanted": "its permittivity, soft modes and gap, as a capacitor's dielectric", "series": ["rock-salt MO with 8 Zn for M in 16 formula units, with its cations in a quasi-random order, stress-free: M changes", "rock-salt CaO with 8 M for Ca in 16 formula units, with its cations in a quasi-random order, stress-free: M changes", "rock-salt CaO with n times 1 Zn for Ca, with its cations in a quasi-random order, stress-free: the share changes"], "method": "Plane-wave PAW DFT in VASP 6.6.1 (a patched build, r10 and r13), at 0 K and without spin, in a neutral periodic cell, Ca₈Zn₈O₁₆. It has a cutoff of 600 eV, mostly the GW potentials, a correction for Pulay stress, and 16 k-points, moved a quarter of a step off Γ. Its cations' order is the one in that cell whose pair correlations are nearest to a random alloy's. The learned potential PET-MAD searched for distortions from 34 shaken starts, and PBEsol relaxed its lowest minimum. As the cell repeats, its added Zn atoms form an endless network of sites under 4 Å apart. Each functional relaxed the atoms and the lattice itself, and went on downhill wherever a vibration at Γ was unstable, alone or with a strain, whose stiffness was taken from the learned potential. So only distortions with this cell's period were tried. Force constants are by central differences: along all 93 directions in PBEsol, and along the soft and polar ones (31 in r²SCAN+rVV10 and 21 in the LDA) in the others, with PBEsol's between the rest. Optical permittivities and Born charges are by perturbation theory, which VASP doesn't have for meta-GGAs. So each permittivity that is labelled r²SCAN+rVV10 has that functional's structure and forces, but PBEsol's optical part and Born charges on that structure. For fields of 1 MV/cm, the atoms are relaxed at fixed strain under the field's forces on their zero-field Born charges, with the symmetry that the field leaves. Gaps are on a finer mesh through Γ. A hybrid's is for the r²SCAN+rVV10 structure, as PBEsol's gap there plus the hybrid's change from it on a coarse mesh. The dielectric-dependent hybrid is PBE0 with its share of exact exchange set to 1 over PBEsol's mean optical permittivity there. In r²SCAN+rVV10 the force on an atom of Zn has a numerical ripple as it crosses the real-space grid. That was measured by sliding the whole crystal rigidly, at one k-point, and taken off the force constants, though some of it remains in the structure and in the values in a field. ", "definitions": "Permittivities are relative and at fixed strain, for one domain with classical ions at 0 K, and have no part from moving walls, hopping defects or carriers. a, b and c are the conventional axes of the ideal rock-salt structure, as this cell deforms them. Where it shears them, values along a, b and c are along the three perpendicular directions that lie nearest to them. A mean is a third of the trace. A numerical range is for every force constant being 0.1 eV/Å² stiffer or softer, and a permittivity is given as over a value where a direction that carries a dipole is too flat to resolve. The permittivity between two fields is the change in electric displacement over the change in field, each applied to the relaxed cell. An axis's soft mode is the lowest transverse vibration that gives at least a tenth of the ions' permittivity along it, or else the one that gives most. Where several give about a tenth, a slight change in the forces can change which that is. A negative frequency is an imaginary one. A polar distortion is one that allows a polarisation which the ions on their ideal sites wouldn't, and may be only a dopant's off-centring. Shifts are from the nearest ideal sites, less the anions' mean shift. Their polarisation has no part from the electrons, and includes that of the atoms that move around a dopant or vacancy, which isn't ferroelectricity. Space groups hold within 0.012 Å, and coordinations are Hoppe's effective ones. A cell's framework is the bonds of the cations on Ca's sites, up to 1.3 times each one's mean length. The cell counts as its phase while it keeps most of the ideal framework's bonds, gains few others, and keeps roughly its shape, so it may be tilted, distorted, or rebuilt around a dopant.", "known_errors": ["Against measurements, where the first method is judged by marks that were set beforehand. In these checks alone, a cell with any polar distortion counts as having a 1/ε of 0, since none of the measured crystals is ferroelectric.", "1/ε of rock-salt oxides at room temperature, in r²SCAN+rVV10, PBEsol and the LDA: 4 values are off by a mean 20%, 32% and 29%, or with signs −18%, −32% and −27% (mark 20%). That passes.", "1/ε between undoped oxides or their axes, in r²SCAN+rVV10, PBEsol and the LDA: 20 changes are off by 23%, 24% and 26% of their mean size (mark 50%); the sign is right in 20, 20 and 20 of 20 (mark 80%). That passes. Scored again afterwards, with each polar cell's own permittivity: 20 changes are off by 24%, 26% and 26% of their mean size; the sign is right in 20, 19 and 20 of 20.", "1/ε with doping or alloying, in rutile, perovskites and MgO, where Al in rutile has only a sign, in r²SCAN+rVV10, PBEsol and the LDA: 7 changes are off by 132%, 122% and 136% of their mean size (mark 50%); the sign is right in 8, 5 and 7 of 10 (mark 80%). That misses. Scored again afterwards, with each polar cell's own permittivity: 7 changes are off by 62%, 72% and 63% of their mean size; the sign is right in 8, 6 and 7 of 10.", "The permittivity in a field has no check against measurements for such oxides.", "Undoped oxides' soft modes at room temperature, in r²SCAN+rVV10, PBEsol and the LDA: 11 values are off by a mean 17%, 27% and 15%, or with signs −14%, −27% and −9% (mark 15%). That misses.", "Undoped oxides' lattice constants at room temperature, in r²SCAN+rVV10, PBEsol and the LDA: 12 values are off by a mean 0.2%, 0.3% and 1.2%, or with signs −0.2%, −0.3% and −1.2% (mark 0.5%). That passes.", "Undoped oxides' optical permittivity, which for the first method is PBEsol's on its structure, in r²SCAN+rVV10, PBEsol and the LDA: 7 values are off by a mean 15%, 16% and 15%, or with signs 15%, 16% and 15% (mark 10%). That misses.", "Undoped oxides' gaps, mostly optical ones, in HSE06, the dielectric-dependent hybrid, r²SCAN+rVV10, PBEsol and the LDA: 18 values are off by a mean 8%, 6%, 29%, 42% and 40%, or with signs −2.6%, 3.0%, −29%, −42% and −40% (mark 10%); 11 changes are off by 38%, 20%, 38%, 48% and 43% of their mean size (mark 50%); the sign is right in 10, 11, 10, 9 and 10 of 11 (mark 80%). That passes.", "A finer k-mesh moved a soft mode's force constant by up to 0.1 eV/Å² in rutile, anatase and SrTiO₃, which is about 3% of a permittivity of 100, and 30% of one of 1,000. Equivalent axes can differ by as much. Four cases were repeated whole on finer meshes, which moved their gaps by under 1%.", "In the first 63 repeats in Quantum ESPRESSO, with other potentials, PBEsol's 1/ε differed by a median 3%. Soft crystals differed more: KTaO₃'s permittivity was about 330 here and 2,500 there, and BaO's 109 and 75.", "A doped cell is one arrangement, and not an average over them. So the arrangement, and the cell's shape, can decide the sign of a change, and of a trend with the share.", "The learned potential slightly favours polar forms. Of the first 135 cells that were searched again from another seed, two ended lower, by 1 and 4 meV per formula unit. "], "static_permittivity_along_a_b_c": {"r²SCAN+rVV10": [21.2, 26.4, 21.1], "PBEsol": [21.7, 18.4, 19.6], "LDA": [21.5, 20.9, 21.4]}, "mean_static_permittivity": {"r²SCAN+rVV10": 22.9, "PBEsol": 19.9, "LDA": 21.2}, "principal_static_permittivities": {"r²SCAN+rVV10": [18.8, 21.1, 28.9], "PBEsol": [17.5, 19.9, 22.3], "LDA": [19.2, 20.2, 24.4]}, "optical_permittivity_along_a_b_c": {"PBEsol on the r²SCAN+rVV10 structure": [4.51, 4.56, 4.5], "PBEsol": [4.43, 4.51, 4.39], "LDA": [4.44, 4.5, 4.43]}, "along a (the most polarisable axis in PBEsol)": {"static_permittivity's_numerical_range": {"r²SCAN+rVV10": [20.5, 22.1], "PBEsol": [20.9, 22.6], "LDA": [20.8, 22.3]}, "permittivity_between_fields_of_±1_MV_per_cm": {"r²SCAN+rVV10": 21.7, "PBEsol": 21.9, "LDA": 21.6}, "polarisation_gained_in_each_field_uC_per_cm2": {"r²SCAN+rVV10": [1.79, 1.87], "PBEsol": [1.94, 1.77], "LDA": [1.89, 1.77]}, "energy_stored_in_each_field_J_per_cm3": {"r²SCAN+rVV10": [0.93, 0.84], "PBEsol": [0.99, 0.86], "LDA": [0.96, 0.88]}}, "soft_mode_along_a_b_c_per_cm": {"r²SCAN+rVV10": [72, 44, 92], "PBEsol": [71, 95, 63], "LDA": [89, 58, 89]}, "its_share_of_the_ions'_permittivity": {"r²SCAN+rVV10": [0.09, 0.41, 0.13], "PBEsol": [0.14, 0.09, 0.1], "LDA": [0.11, 0.18, 0.12]}, "the_cell's_lowest_and_highest_optical_vibration_per_cm": {"PBEsol": [63, 568]}, "gap_eV": {"r²SCAN+rVV10": 2.72, "PBEsol": 2.07, "LDA": 2.31, "HSE06": 3.84, "dielectric-dependent hybrid": 4.28}, "dielectric-dependent_hybrid's_share_of_exact_exchange": 0.221, "space_group": {"r²SCAN+rVV10": "P1, whose arrangement is itself polar", "PBEsol": "P1, whose arrangement is itself polar", "LDA": "P1, whose arrangement is itself polar"}, "a_b_c_A": {"r²SCAN+rVV10": [4.583, 4.511, 4.596], "PBEsol": [4.608, 4.481, 4.685], "LDA": [4.537, 4.445, 4.552]}, "angles_deg": {"r²SCAN+rVV10": [90.2, 90.2, 89.9], "PBEsol": [90.5, 90.1, 89.9], "LDA": [90.3, 90.1, 89.9]}, "volume_per_formula_unit_A3": {"r²SCAN+rVV10": 23.76, "PBEsol": 24.18, "LDA": 22.95}, "mean_polar_shift_of_Ca_along_a_b_c_A": {"r²SCAN+rVV10": [0.003, 0.002, -0.006], "PBEsol": [0.003, 0.017, -0.006], "LDA": [0.003, 0.008, -0.007]}, "polarisation_of_the_ions'_shifts_by_formal_charges_uC_per_cm2": {"r²SCAN+rVV10": 4.3, "PBEsol": 5.4, "LDA": 3.9}, "what_explains_them_in_r²SCAN+rVV10": {"by_element": {"Zn": {"mean_bond_A": 2.118, "shortest_bond_A": 1.972, "coordination": 4.8, "largest_shift_A": 0.3, "mean_PBEsol_born_charge_along_a_b_c_e": [2.22, 2.26, 2.21]}, "Ca": {"mean_bond_A": 2.325, "shortest_bond_A": 2.186, "coordination": 5.9, "largest_shift_A": 0.15, "mean_PBEsol_born_charge_along_a_b_c_e": [2.42, 2.43, 2.42]}, "O": {"largest_shift_A": 0.55, "mean_PBEsol_born_charge_along_a_b_c_e": [-2.32, -2.35, -2.31]}}, "framework's_bonds": {"ideal": 96, "lost": 5, "new": 0}, "valence_edge": {"over_the_mean_potential_at_the_oxygen_cores_eV": 122.01, "elements'_shares": {"O": 0.75, "Zn": 0.24}}, "conduction_edge": {"over_the_mean_potential_at_the_oxygen_cores_eV": 124.73, "elements'_shares": {"Zn": 0.45, "O": 0.34, "Ca": 0.21}}}, "changes": {"from": "rock-salt CaO, stress-free", "1000 over the mean static permittivity": {"r²SCAN+rVV10": -26.8, "PBEsol": -13.4, "LDA": -20.0, "methods_agree_on_the_sign": "yes"}, "the permittivity between fields of ±1 MV/cm along the most polarisable axis": {"r²SCAN+rVV10": 7.5, "PBEsol": 6.2, "LDA": 6.7, "methods_agree_on_the_sign": "yes"}, "the gap, in eV": {"r²SCAN+rVV10": -1.44, "PBEsol": -1.47, "LDA": -1.13, "HSE06": -1.5, "dielectric-dependent hybrid": -1.89, "methods_agree_on_the_sign": "yes"}}, "second_code": {"method": "PBEsol in Quantum ESPRESSO 7.5, with PseudoDojo's norm-conserving potentials at 100 Ry, on VASP's PBEsol structure and k-points. It has its own optical permittivity, Born charges and forces, with the ions free only along VASP's responses to fields. A negative inverse means that this structure is unstable there.", "1000_over_each_principal_static_permittivity": {"VASP": [44.9, 50.1, 57.1], "Quantum ESPRESSO": [42.8, 48.5, 55.6]}, "mean_optical_permittivity": {"VASP": 4.44, "Quantum ESPRESSO": 4.43}, "its_pressure_less_VASP's_GPa": -0.1}, "r²SCAN+rVV10_structure": {"cell_A": [[4.578, 4.507, 4.577], [4.598, 4.525, -4.614], [-4.569, 4.516, -4.595]], "fractional_positions": {"Zn": "0.2537 0.9629 0.7756; 0.0213 0.9625 0.9995; 0.9917 0.7405 0.7384; 0.0085 0.5156 0.4685; 0.2280 0.5025 0.2145; 0.7291 0.5205 0.7658; 0.5038 0.4983 0.0178; 0.7442 0.7622 0.9948", "Ca": "0.9961 0.2592 0.2456; 0.2323 0.2569 0.9810; 0.4983 0.2556 0.7482; 0.2530 0.7446 0.5056; 0.5010 0.0033 0.5080; 0.7528 0.0024 0.2467; 0.7649 0.2498 0.5175; 0.5060 0.7449 0.2554", "O": "0.0129 0.9913 0.5159; 0.0438 0.1665 0.7938; 0.9707 0.5219 0.9692; 0.5034 0.9913 0.9925; 0.2440 0.9978 0.2489; 0.5407 0.5018 0.5402; 0.0012 0.7556 0.2213; 0.2054 0.5104 0.7141; 0.2436 0.2989 0.4589; 0.4914 0.2685 0.2411; 0.7657 0.9839 0.7711; 0.4962 0.7552 0.7776; 0.2569 0.7096 0.0042; 0.7733 0.5102 0.2661; 0.7114 0.2975 0.9954; 0.7546 0.7578 0.5068"}}, "run_times": ["a search with the learned potential PET-MAD, 4 runs (8 to 32 atoms): 34 to 125 s each on 16 vCPUs (AMD EPYC, Intel Xeon).", "PBEsol permittivity and Born charges by perturbation theory in Quantum ESPRESSO (32 atoms): 5,329 s on 32 vCPUs (Intel Xeon).", "PBEsol forces on displaced atoms in Quantum ESPRESSO, 3 runs (32 atoms): 647 to 798 s each on 32 vCPUs (AMD EPYC, Intel Xeon)."]}